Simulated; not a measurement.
{"formula": "Sc2Ni3Ga5", "space_group": "Cmc2_1", "property": "relaxed structure and formation energy", "method": {"name": "r²SCAN", "program": "dft", "known_error": "On alloys and other crystals with few anions or none in our tests, it missed measured formation enthalpies by 0.05 eV per atom and volumes by 1.5% on average. Its competing phases and elements may have used any of our builds. Put on one zero, their energies agreed within 0.13 meV per atom in nine of ten, but about one magnetic run in fifty ended in another state."}, "notes": ["A learned potential took the relaxation's first steps, and DFT finished it. No distortion of lower symmetry was looked for, except any that an order of spins or orbitals brings, so the crystal may be unstable against one.", "The hull is built from a list of measured and predicted phases of these elements, in the same method. Most of those were relaxed by a learned potential and then loosely by DFT, which in a few left the potential's cell as it was.", "In our tests the cohesive energies of 22 transition metals missed by 0.4 eV per atom on average, and a compound carries its elements' errors in proportion.", "The states at the Fermi level are averaged over about 0.1 eV.", "A label such as Sc1 counts that element's sites, in the structure's order.", "The formation energy is relative to hcp Sc (ferromagnetic in r²SCAN, unlike the real metal; the moments lower that metal by about 40 meV per Sc atom), ferromagnetic fcc Ni and α-Ga.", "Our list of phases has no other structure of this formula, so none was compared."], "structure": {"cell": {"a": 4.046, "b": 23.497, "c": 6.267}, "sites": [["Sc", "4a", 0, 0.0178, 0], ["Sc", "4a", 0, 0.3269, 0.0336], ["Ni", "4a", 0, 0.1059, 0.7348], ["Ni", "4a", 0, 0.2747, 0.5464], ["Ni", "4a", 0, 0.4504, 0.7845], ["Ga", "4a", 0, 0.0999, 0.3452], ["Ga", "4a", 0, 0.2055, 0.8359], ["Ga", "4a", 0, 0.2113, 0.2481], ["Ga", "4a", 0, 0.3766, 0.5033], ["Ga", "4a", 0, 0.4493, 0.1812]], "relaxed_in": "r²SCAN", "before_relaxation": {"source": "a calculated one from the Alexandria database", "space_group": "Cmc2_1", "cell": {"a": 4.088, "b": 23.782, "c": 6.317}, "sites": [["Sc", "4a", 0, 0.0177, 0], ["Sc", "4a", 0, 0.3269, 0.0324], ["Ni", "4a", 0, 0.106, 0.7369], ["Ni", "4a", 0, 0.2747, 0.5422], ["Ni", "4a", 0, 0.4515, 0.7819], ["Ga", "4a", 0, 0.0997, 0.3457], ["Ga", "4a", 0, 0.206, 0.8312], ["Ga", "4a", 0, 0.2104, 0.2464], ["Ga", "4a", 0, 0.3765, 0.5058], ["Ga", "4a", 0, 0.4489, 0.1805]]}}, "values": {"formation_energy_eV_per_atom": -0.579, "energy_above_hull_meV_per_atom": 50, "cohesive_energy_eV_per_atom": 4.2, "band_gap_eV": 0.0, "states_at_fermi_level_per_eV_per_atom": 0.4, "unenhanced_sommerfeld_coefficient_mJ_per_K2_per_mol_of_atoms": 0.95, "density_g_per_cm3": 6.85, "volume_Å3_per_atom": 14.9, "magnetic_order": "none", "dimensions_of_bonding": 3, "is_polar": true, "nearest_neighbours_Å": {"Ni–Ga": 2.37, "Sc–Ni": 2.65, "Sc–Ga": 2.82}, "neighbours": {"Sc1": "5 Ni (1 at 2.65, 2 at 2.80 and 2 at 2.90 Å), 8 Ga at 2.82 to 3.20 Å and 2 Sc at 3.24 Å", "Sc2": "10 Ga at 2.85 to 3.17 Å and 4 Ni (2 at 2.86 and 2 at 3.13 Å)", "Ni1": "6 Ga at 2.42 to 2.66 Å and 3 Sc (1 at 2.65 and 2 at 2.86 Å)", "Ni2": "7 Ga at 2.39 to 2.46 Å and 2 Sc at 3.13 Å", "Ni3": "5 Ga at 2.37 to 2.49 Å and 4 Sc (2 at 2.80 and 2 at 2.90 Å)", "Ga1": "3 Ni (2 at 2.37 and 1 at 2.45 Å), 3 Ga (1 at 2.69 and 2 at 3.00 Å) and 4 Sc (1 at 2.90, 2 at 2.91 and 1 at 2.93 Å)", "Ga2": "4 Ni (1 at 2.42, 1 at 2.44 and 2 at 2.46 Å), 5 Ga (1 at 2.59, 2 at 2.87 and 2 at 2.98 Å) and 3 Sc (2 at 2.87 and 1 at 3.11 Å)", "Ga3": "3 Ni (1 at 2.39 and 2 at 2.41 Å), 4 Ga (1 at 2.59, 1 at 2.69 and 2 at 2.87 Å) and 3 Sc (2 at 2.85 and 1 at 3.03 Å)", "Ga4": "4 Ni (1 at 2.41, 1 at 2.47 and 2 at 2.66 Å), 5 Ga (1 at 2.65, 2 at 2.98 and 2 at 3.00 Å) and 3 Sc (1 at 3.17 and 2 at 3.20 Å)", "Ga5": "4 Ni (2 at 2.43, 1 at 2.44 and 1 at 2.49 Å), 1 Ga at 2.65 Å and 5 Sc (2 at 2.82, 2 at 2.95 and 1 at 3.02 Å)"}, "shortest_distances_of_other_pairs_Å": {"Ni–Ni": 3.72}, "lowest_mixture_of_other_formulas": [{"formula": "ScNiGa2", "space_group": "Cmcm", "share_of_atoms": 0.733, "formation_energy_eV_per_atom": -0.686, "structure_is_from": "the Materials Project"}, {"formula": "Ni2Ga3", "space_group": "P-3m1", "share_of_atoms": 0.167, "formation_energy_eV_per_atom": -0.426, "structure_is_from": "the Materials Project"}, {"formula": "ScNi3Ga2", "space_group": "P6_3/mmc", "share_of_atoms": 0.1, "formation_energy_eV_per_atom": -0.555, "structure_is_from": "OQMD"}], "energy_above_that_mixture_meV_per_atom": 50}, "notes_on_the_results": {"notes": ["The relaxed crystal is itself among the listed phases, one from Alexandria.", "No lower state came from starting with parallel or opposed spins."]}, "run_times": {"relaxation_and_ground_state": ["The learned potential PET-OMat, first guess at the structure, which DFT may not use (20 atoms): 12 s on 4 vCPUs (AMD EPYC).", "r²SCAN single point, 11 runs: from 46 s (20 atoms, 120 k-points, light settings) to 11 min (40 atoms, 60 k-points, spin-polarised, light settings) on 4 vCPUs, summing to 27 min.", "r²SCAN relaxation, 2 runs (20 atoms): 1.8 min (336 k-points, 4 steps) and 1.9 min (120 k-points, 6 steps) on 4 vCPUs.", "r²SCAN single point with band energies (20 atoms, 160 k-points, bands at 186 k-points): 50 s on 16 vCPUs (AMD EPYC).", "Together these used 2.3 vCPU-hours."]}}